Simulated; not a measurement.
{"formula": "C14H17N3S", "space_group": "P-1", "property": "effective masses", "method": {"name": "r²SCAN+rVV10 without spin–orbit coupling or phonons, as the bare bands' conductivity masses, averaged over each edge's carriers at 300 K", "program": "The DFT code and BoltzTraP2 26.3.1"}, "notes": ["A carrier's mass is the harmonic mean over directions.", "The distance to the next band is the least at one k-point, among the states within 0.1 eV of the edge.", "Coordinates of k are in the reciprocal axes of the conventional cell."], "caution": "The crystal's structure or ground state is in some doubt; see the notes after the results.", "structure": {"cell": {"a": 8.587, "b": 8.328, "c": 10.686, "alpha": 85.18, "beta": 69.2, "gamma": 65.82}, "sites": [["C", "2i", 0.0057, 0.0091, 0.3106], ["C", "2i", 0.0309, 0.1744, 0.1105], ["C", "2i", 0.0621, 0.8401, 0.7566], ["C", "2i", 0.1069, 0.5305, 0.1741], ["C", "2i", 0.1968, 0.0536, 0.0187], ["C", "2i", 0.2311, 0.6975, 0.6732], ["C", "2i", 0.224, 0.23, 0.3969], ["C", "2i", 0.2354, 0.4759, 0.2525], ["C", "2i", 0.277, 0.1115, 0.8933], ["C", "2i", 0.2933, 0.8766, 0.0424], ["C", "2i", 0.2971, 0.2446, 0.504], ["C", "2i", 0.4381, 1.0034, 0.7991], ["C", "2i", 0.4525, 0.7666, 0.9491], ["C", "2i", 0.4689, 0.1752, 0.1771], ["H", "2i", -0.0103, 0.4976, 0.224], ["H", "2i", 0.0341, 0.6989, 0.9264], ["H", "2i", 0.0557, 0.6732, 0.1672], ["H", "2i", 0.0779, 0.3131, 0.4273], ["H", "2i", 0.1629, 0.5423, 0.3531], ["H", "2i", 0.176, 0.4674, 0.0723], ["H", "2i", 0.1959, 0.806, 0.499], ["H", "2i", 0.2106, 0.2471, 0.8715], ["H", "2i", 0.242, 0.8242, 0.1364], ["H", "2i", 0.2277, 0.2017, 0.5986], ["H", "2i", 0.2388, 0.0958, 0.3829], ["H", "2i", 0.2761, 0.3805, 0.5217], ["H", "2i", 0.3471, 0.5176, 0.2065], ["H", "2i", 0.3988, 0.6256, 0.4754], ["H", "2i", 0.4435, 0.1634, 0.4733], ["H", "2i", 0.4918, 0.0562, 0.7056], ["H", "2i", 0.5208, 0.6335, 0.9736], ["N", "2i", 0.0564, 0.8882, 0.3709], ["N", "2i", 0.2822, 0.7165, 0.5412], ["N", "2i", 0.3124, 0.2866, 0.2686], ["S", "2i", 0.3538, 0.5201, 0.7373]], "relaxed_in": "r²SCAN+rVV10", "starting_structure": "a measured one from the Crystallography Open Database"}, "values": {"electron_mass_mₑ": 4.8, "electron_masses_by_direction_mₑ": {"at 25° from the normal to the bc plane": 2.0, "at 5° from [111]": 9.8, "at 22° from [01−1]": 46}, "electron_density_of_states_mass_mₑ": 6.3, "effective_density_of_conduction_states_at_300_K_per_cm3": 4e+20, "conduction_bottom_at": "zone-boundary point k = (0, 0.5, −0.5)", "distance_to_the_next_conduction_band_eV": 0.03, "hole_mass_mₑ": 7.0, "hole_masses_by_direction_mₑ": {"at 14° from [1−1−1]": 3.2, "at 14° from [110]": 14, "at 8° from [1−11]": 27}, "hole_density_of_states_mass_mₑ": 9.9, "effective_density_of_valence_states_at_300_K_per_cm3": 7.8e+20, "valence_top_at": "zone-boundary point k = (0, 0.5, −0.5)", "distance_to_the_next_valence_band_eV": 0.01}, "ground_state": {"method": "r²SCAN+rVV10", "program": "dft", "energy_above_hull_meV_per_atom": 174, "magnetic_order": "none"}, "notes_on_the_results": {"notes": ["The remaining notes are on the crystal's structure and ground state.", "Its volume ends 8% smaller and its cell's b ends 6% shorter than in the measured structure from which it began. The calculation leaves out thermal and zero-point expansion.", "In our tests on crystals of molecules, so narrow a gap in r²SCAN+rVV10 was typically 25 to 40% narrower than HSE06's, which may itself be too narrow."], "on_the_method": {"known_error": "We have no test on crystals of molecules or on bands as narrow as its electrons' and holes', whose masses depend strongly on the functional, and whose real carriers often hop as small polarons."}}, "run_times": {"this_property": ["r²SCAN+rVV10 single point with band energies, 6 runs (70 atoms, 18 k-points): from 11 s (bands at 2 k-points) to 1.7 min (bands at 320 k-points) on 16 vCPUs (Intel Xeon), summing to 5.4 min.", "BoltzTraP2, band interpolation and Boltzmann transport (70 atoms, 4 bands, 460 irreducible k-points): 4 s on 4 vCPUs (AMD EPYC).", "Together these used 87 vCPU-minutes."]}}